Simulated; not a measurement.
{"formula": "TiSnNbO6", "space_group": "P-31c", "property": "phonon spectrum", "method": {"name": "harmonic phonons by finite displacements in r²SCAN+U", "program": "The DFT code for the forces and phonopy 4.13 for the interpolation, with our own scripts for the force constants and sums", "known_error": "In our tests on crystals that r²SCAN makes metals without moments, the entropy at 298 K was typically 2% from the measured one and at worst 13% too low (13 crystals), the highest optical frequency at Γ, without any longitudinal shift, typically 4% and at worst 14% (14), and the zone's boundary wasn't tested."}, "notes": ["The force constants are from frozen waves at 4 distinct wavevectors, on a superlattice that is at least 10 Å across.", "The electrons are smeared by 0.15 eV, which weakens any anomaly that comes from the Fermi surface.", "The sums over the modes are given whether or not the crystal survives to each temperature, and leave out anharmonicity, thermal expansion and the electrons' part.", "The k-points can move a metal's low modes far: in our tests a denser mesh raised one by half in one metal, and made a large imaginary one real in another.", "An instability that the Fermi surface causes between the calculated wavevectors could be missed, as could a weak one to a uniform strain.", "The Debye temperature is that of a Debye spectrum with the same mean frequency, and can lie far from the usual one, which rests on the sound waves.", "The dispersion's lines are in the reciprocal axes of the conventional cell, and run from Γ up to the wave that doubles the primitive cell. A point with * is interpolated, which is least sure for the lowest branches, and can make a real mode imaginary.", "The values leave out spin–orbit coupling."], "caution": "Some of these results are doubtful; see the notes after them.", "structure": {"cell": {"a": 5.108, "c": 9.145}, "sites": [["Ti", "2c", "1/3", "2/3", 0.25], ["Sn", "2b", 0, 0, 0], ["Nb", "2d", "2/3", "1/3", 0.25], ["O", "12i", 0.0031, 0.3475, 0.1313]], "relaxed_in": "r²SCAN+U (U = 1.4 eV on Ti)", "starting_structure": "a calculated one from the Alexandria database"}, "values": {"has_imaginary_modes": false, "highest_frequency_cm-1": 638, "optical_frequencies_at_gamma_cm-1": [103, 118, 119, 143, 143, 144, 144, 189, 201, 218, 218, 244, 244, 248, 276, 276, 276, 276, 297, 297, 323, 336, 336, 341, 341, 354, 373, 407, 407, 424, 447, 452, 452, 455, 455, 465, 465, 522, 530, 530, 543, 544, 547, 547, 552, 559, 559, 586, 586, 632, 635], "frequencies_at_zone_boundary_cm-1": {"A": [78, 78, 78, 78, 93, 93, 112, 112, 196, 196, 196, 196, 207, 207, 257, 257, 257, 257, 269, 269, 289, 289, 289, 289, 337, 337, 337, 337, 355, 355, 426, 426, 426, 426, 436, 436, 464, 464, 464, 464, 532, 532, 535, 535, 535, 535, 543, 543, 577, 577, 577, 577, 632, 632], "M": [80, 114, 114, 124, 127, 140, 141, 155, 163, 179, 183, 189, 215, 221, 226, 240, 257, 267, 268, 269, 307, 314, 315, 318, 332, 339, 350, 350, 361, 398, 398, 402, 413, 439, 441, 446, 454, 458, 469, 475, 479, 497, 517, 519, 524, 537, 538, 540, 564, 573, 578, 580, 611, 629], "L": [101, 101, 121, 121, 127, 127, 150, 150, 178, 178, 184, 184, 211, 211, 225, 225, 273, 273, 287, 287, 296, 296, 324, 324, 335, 335, 346, 346, 388, 388, 408, 408, 418, 418, 446, 446, 464, 464, 466, 466, 481, 481, 504, 504, 538, 538, 554, 554, 561, 561, 577, 577, 623, 623]}, "dispersion_cm-1": {"(ζ, 0, 0)": {"ζ = 0": [0, 0, 0, 103, 118, 119, 143, 143, 144, 144, 189, 201, 218, 218, 244, 244, 248, 276, 276, 276, 276, 297, 297, 323, 336, 336, 341, 341, 354, 373, 407, 407, 424, 447, 452, 452, 455, 455, 465, 465, 522, 530, 530, 543, 544, 547, 547, 552, 559, 559, 586, 586, 632, 635], "ζ = 1/4*": [73, 77, 91, 113, 118, 127, 128, 151, 166, 182, 183, 193, 201, 220, 222, 249, 251, 269, 272, 297, 301, 302, 308, 322, 334, 339, 343, 347, 354, 370, 399, 422, 425, 437, 446, 446, 458, 458, 465, 471, 503, 504, 514, 521, 533, 537, 540, 546, 561, 571, 583, 587, 629, 637], "ζ = 1/2": [80, 114, 114, 124, 127, 140, 141, 155, 163, 179, 183, 189, 215, 221, 226, 240, 257, 267, 268, 269, 307, 314, 315, 318, 332, 339, 350, 350, 361, 398, 398, 402, 413, 439, 441, 446, 454, 458, 469, 475, 479, 497, 517, 519, 524, 537, 538, 540, 564, 573, 578, 580, 611, 629]}, "(ζ, ζ, 0)": {"ζ = 0": [0, 0, 0, 103, 118, 119, 143, 143, 144, 144, 189, 201, 218, 218, 244, 244, 248, 276, 276, 276, 276, 297, 297, 323, 336, 336, 341, 341, 354, 373, 407, 407, 424, 447, 452, 452, 455, 455, 465, 465, 522, 530, 530, 543, 544, 547, 547, 552, 559, 559, 586, 586, 632, 635], "ζ = 1/3*": [104, 104, 114, 117, 117, 120, 152, 163, 163, 168, 195, 195, 219, 234, 234, 244, 270, 270, 274, 280, 280, 302, 302, 328, 328, 335, 335, 344, 377, 389, 405, 406, 413, 444, 444, 446, 457, 457, 464, 478, 478, 492, 499, 499, 542, 550, 550, 560, 560, 569, 573, 573, 611, 611], "ζ = 1/2": [80, 114, 114, 124, 127, 140, 141, 155, 163, 179, 183, 189, 215, 221, 226, 240, 257, 267, 268, 269, 307, 314, 315, 318, 332, 339, 350, 350, 361, 398, 398, 402, 413, 439, 441, 446, 454, 458, 469, 475, 479, 497, 517, 519, 524, 537, 538, 540, 564, 573, 578, 580, 611, 629]}, "(0, 0, ζ)": {"ζ = 0": [0, 0, 0, 103, 118, 119, 143, 143, 144, 144, 189, 201, 218, 218, 244, 244, 248, 276, 276, 276, 276, 297, 297, 323, 336, 336, 341, 341, 354, 373, 407, 407, 424, 447, 452, 452, 455, 455, 465, 465, 522, 530, 530, 543, 544, 547, 547, 552, 559, 559, 586, 586, 632, 635], "ζ = 1/4*": [40, 40, 51, 107, 112, 112, 114, 116, 172, 172, 196, 203, 212, 212, 248, 248, 250, 268, 268, 282, 282, 295, 295, 308, 336, 336, 339, 339, 354, 364, 413, 413, 427, 441, 441, 444, 461, 461, 465, 465, 524, 531, 531, 540, 541, 541, 542, 549, 566, 566, 584, 584, 631, 634], "ζ = 1/2": [78, 78, 78, 78, 93, 93, 112, 112, 196, 196, 196, 196, 207, 207, 257, 257, 257, 257, 269, 269, 289, 289, 289, 289, 337, 337, 337, 337, 355, 355, 426, 426, 426, 426, 436, 436, 464, 464, 464, 464, 532, 532, 535, 535, 535, 535, 543, 543, 577, 577, 577, 577, 632, 632]}}, "density_of_states": {"bin_width_cm-1": 40, "percent_of_modes": [0, 1, 7, 7, 7, 6, 7, 8, 10, 4, 7, 12, 6, 9, 7, 4]}, "mean_frequency_cm-1": 354, "mean_frequency_by_element_cm-1": {"Ti": 280, "Sn": 171, "Nb": 223, "O": 419}, "debye_temperature_of_the_mean_frequency_K": 679, "widest_gap_cm-1": 17, "branch_groups": [{"branches": 52, "range_cm-1": [0, 591], "kinetic_energy_percent": {"O": 65, "Nb": 12, "Sn": 12, "Ti": 12}}, {"branches": 2, "range_cm-1": [608, 638], "kinetic_energy_percent": {"O": 99}}], "zero_point_energy_meV_per_atom": 65.8, "vibrational_free_energy_meV_per_atom": {"50 K": 66, "100 K": 65, "200 K": 57, "298 K": 42, "600 K": -40, "1000 K": -204}, "vibrational_entropy_J_per_K_mol_atoms": {"50 K": 0.8, "100 K": 3.7, "200 K": 11.1, "298 K": 18.0, "600 K": 33.1, "1000 K": 45.3}, "isochoric_heat_capacity_J_per_K_mol_atoms": {"50 K": 2.1, "100 K": 6.8, "200 K": 15.0, "298 K": 19.3, "600 K": 23.3, "1000 K": 24.3}, "isochoric_specific_heat_at_298_K_J_per_g_K": 0.487, "mean_on_site_force_constant_N_per_m": {"Ti": 268, "Sn": 245, "Nb": 367, "O": 181}, "rms_displacement_along_one_axis_at_298_K_Å": {"Ti": 0.068, "Sn": 0.061, "Nb": 0.064, "O": 0.074}, "rms_displacement_along_one_axis_at_0_K_Å": {"Ti": 0.04, "Sn": 0.032, "Nb": 0.033, "O": 0.054}, "rms_displacement_by_axis_at_298_K_Å": {"Ti": {"c": 0.076, "perpendicular to c": 0.064}, "Sn": {"c": 0.059, "perpendicular to c": 0.062}, "Nb": {"c": 0.071, "perpendicular to c": 0.059}, "O": {"c": 0.076, "perpendicular to c": 0.073}}}, "ground_state": {"method": "r²SCAN+U", "program": "dft", "energy_above_hull_meV_per_atom": 108, "magnetic_order": "none"}, "notes_on_the_results": {"notes": ["The zone's boundary is listed only where a wave doubles the cell. The softest mode there has 36% of its kinetic energy on Sn, 27% on Nb, 23% on O and 14% on Ti, and moves the atoms mostly perpendicular to c.", "It's calculated as a metal, without LO–TO splitting, so if the real crystal has a gap, the top of each band of modes may be too low.", "The remaining notes are on the crystal's structure and ground state.", "The crystal comes out as a metal with its U, which suits insulators: a U favours moments, and an order of charges or orbitals that would open a gap can be missed."]}, "run_times": {"this_property": ["r²SCAN+U single point (18 atoms, 256 k-points): 29 s on 4 vCPUs (Intel Xeon).", "r²SCAN+U single point, 47 runs: from 16 s (18 atoms, 256 k-points) to 1.9 min (36 atoms, 128 k-points) on 16 vCPUs, summing to 48 min.", "phonopy, phonon spectrum and thermal properties from given force constants (18 atoms): 2 s on 4 vCPUs (AMD EPYC).", "phonopy, phonon density of states from given force constants (18 atoms): 1 s on 4 vCPUs (AMD EPYC).", "phonopy, phonon dispersion from given force constants (18 atoms): 1 s on 4 vCPUs (AMD EPYC).", "Together these used 13 vCPU-hours."]}}